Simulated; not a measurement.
{"formula": "TiMoB", "space_group": "Cmcm", "property": "plasma frequency and Fermi velocity", "method": {"name": "r²SCAN", "program": "The DFT code and BoltzTraP2 26.3.1", "known_error": "In our tests on 28 metals, its plasma frequencies missed the measured ones by 13% in the median and were mostly too high, most of all in the magnets Fe and FeSn, at 1.7 and 2.6 times the measured."}, "notes": ["BoltzTraP2 interpolated the bands from 440 irreducible k-points. The sums over the Fermi surface are at 300 K, without spin–orbit coupling. The plasma frequency is Drude's, unscreened. All electrons are taken to have one mean free path λ, which isn't calculated. Correlations that make electrons heavier are left out."], "values": {"plasma_frequency_eV": 5.06, "rms_fermi_velocity_1e5_m_per_s": 5.03, "resistivity_times_mean_free_path_1e-16_ohm_m2": 9.98, "lowest_plasma_frequency_eV": 3.07, "highest_plasma_frequency_eV": 6.18, "resistivity_times_mean_free_path_along_best_axis_1e-16_ohm_m2": 6.81, "resistivity_times_mean_free_path_along_worst_axis_1e-16_ohm_m2": 24.3}, "structure": {"cell": {"a": 3.202, "b": 14.773, "c": 3.083}, "sites": [["Ti", "4c", 0, 0.086, 0.25], ["Mo", "4c", 0, 0.2991, 0.25], ["B", "4c", 0, 0.4681, 0.25]], "relaxed_in": "r²SCAN", "starting_structure": "a calculated one from the Alexandria database"}, "ground_state": {"method": "r²SCAN", "program": "dft", "energy_above_hull_meV_per_atom": 3, "magnetic_order": "none"}, "notes_on_the_results": {"notes": ["The plasma frequency is 6.18 eV along c, 5.41 along a and 3.07 along b, with a root mean square of 5.06. On their own k-mesh, these sums have 0.47 states per eV and atom at the Fermi level.", "The resistivity times λ is 6.81 × 10⁻¹⁶ Ω m² along c, 8.87 along a and 24.3 along b, with a harmonic mean of 9.98."]}, "run_times": {"this_property": ["r²SCAN single point with band energies, 2 runs (6 atoms, 640 k-points): 14 s (bands at 194 k-points) and 15 s (bands at 320 k-points) on 4 vCPUs (AMD EPYC).", "r²SCAN single point with band energies (6 atoms, 640 k-points, bands at 440 k-points): 12 s on 16 vCPUs (AMD EPYC).", "BoltzTraP2, band interpolation and Boltzmann transport, 2 runs (6 atoms, 5 bands): 4 s (194 irreducible k-points) and 4 s (440 irreducible k-points) on 4 vCPUs (Intel Xeon).", "Together these used 5.7 vCPU-minutes."]}}